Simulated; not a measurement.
{"formula": "Y3Rh2Si3", "space_group": "Cmcm", "property": "dilute substitutional solute", "of": {"solute": "Ga"}, "method": {"name": "r²SCAN supercell, relaxed in a fixed cell and corrected for its strain", "program": "dft", "known_error": "In pure non-magnetic metals, plain r²SCAN missed 22 measured heats of solution by 0.13 eV on average and up to 0.5, 32 changes of volume by 0.6 Å³ and up to 3.8, with transition metals' the worst, and 18 bindings with a vacancy by 0.07 eV and up to 0.2, and all three heats at saturation were 0.3 to 0.7 eV too high; no compound was checked."}, "notes": ["One atom of Ga took the place of one of Si or Rh or Y in a supercell of 80 atoms that repeats every 10.7 Å, and the atoms were relaxed in the fixed cell. Each of five unlike sites was calculated.", "An element's sites are numbered in the order in which the structure lists them."], "caution": "Some of these results are doubtful; see the notes after them.", "values": {"replaces": "Si", "site": ["Si", "8f", 0, 0.1117, 0.0396], "heat_of_solution_from_its_element_eV": -0.86, "chemical_potential_of_the_replaced_atom_for_that_heat_from_its_element_eV": -1.31, "heat_of_solution_at_saturation_eV": 0.19, "change_of_volume_Å3_per_solute_atom": 3.1}, "structure": {"cell": {"a": 4.177, "b": 10.655, "c": 13.749}, "sites": [["Y", "4c", 0, 0.1445, 0.25], ["Y", "8f", 0, 0.4203, 0.1136], ["Rh", "8f", 0, 0.2854, 0.5794], ["Si", "4c", 0, 0.8361, 0.25], ["Si", "8f", 0, 0.1117, 0.0396]], "relaxed_in": "r²SCAN", "starting_structure": "a calculated one from the Materials Project"}, "ground_state": {"method": "r²SCAN", "program": "dft", "energy_above_hull_meV_per_atom": 5, "magnetic_order": "none"}, "notes_on_the_results": {"notes": ["Its heat of solution on Si2 is −0.86 eV, counted from α-Ga (space group Cmce), so dissolving it gives off heat. That is for the growth of the host that favours the solute most, with a chemical potential, counted from the element at 0 K, of −1.31 eV for Si, in equilibrium with solid YRhSi from the Materials Project and solid Y₄Rh₄Si₃ (structure by analogy). The heat would be −0.78 eV on Si1, 0.10 eV on Rh, 1.73 eV on Y1 and 1.92 eV on Y2, in the growth that favours each. So those differences needn't be site preferences. The Ga prefers the site of Si2 to that of Rh by 0.96 eV where the host is grown poorest in Si, and the site of Si2 to that of Rh by 0.80 eV where it is poorest in Rh or Y. At saturation the heat on Si2 is 0.19 eV, with chemical potentials, counted from the elements at 0 K, of −0.89 eV for Ga and −1.15 eV for Si, in equilibrium with solid YRhSi from the Materials Project, solid Y₂RhSi₂ from the Materials Project and solid Y₂GaSi from OQMD. That heat depends on how stable solid Y₂GaSi really is, for which only a predicted structure was used. The higher the heat at saturation, the less dissolves.", "With the Ga on Si2, relaxing moves the nearest atoms: 3 Rh by 0.09 Å outwards on average; 1 Si by 0.06 Å outwards. The Ga stays on the site, and as nearest neighbours has 3 Rh at 2.50 to 2.58 Å, 1 Si at 2.67 Å and 3 Y at 2.93 to 2.99 Å. By the cell's stress and the host's bulk modulus, each atom of Ga would swell the crystal by 3.1 Å³, or 16% of a mean atom's volume. This state has no moments, and no run started with one on the solute.", "On Si1 the Ga would change the volume by +3.0 Å³, and has 2 Rh at 2.77 Å and 7 Y at 2.95 to 3.26 Å. On Rh it would change the volume by +2.3 Å³, and has 4 Si at 2.50 to 2.64 Å. On Y1 it would change the volume by −3.6 Å³, ends 1.16 Å off the site, and has 1 Si at 2.50 Å and 2 Rh at 2.68 Å. On Y2 it would change the volume by −8.6 Å³, and has 4 Rh at 2.75 to 3.17 Å, 7 Si at 2.89 to 3.39 Å and 1 Y at 3.30 Å.", "No site between the atoms was calculated. Each cell was relaxed again after the Ga had been pushed 0.3 Å off its place, so that no symmetry could hold it. That lowered the cell's energy by 0.10 eV for the lone Ga on Y1, and the results above are for that form. A lower form may still have been missed. Zero-point motion and the entropy of vibrations are left out."]}, "run_times": {"this_property": ["Choice of a supercell: 3 s on 16 vCPUs (AMD EPYC).", "r²SCAN single point, 15 runs: from 65 s (16 atoms, 600 k-points) to 10 min (80 atoms, 120 k-points, spin-polarised) on 16 vCPUs (AMD EPYC), summing to 50 min.", "r²SCAN relaxation in a fixed cell, 17 runs (80 atoms, 18 k-points): from 57 s (4 steps) to 5.0 min (spin-polarised, 7 steps) on 16 vCPUs (AMD EPYC), summing to 32 min.", "Together these used 22 vCPU-hours.", "Its runs, timed or not, include those on the perfect crystal, but not any shared ones behind its elements' energies and its competing phases."]}}